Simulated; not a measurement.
{"formula": "Na2TaVSe4", "space_group": "P-6m2", "property": "relaxed structure and formation energy", "method": {"name": "r²SCAN", "program": "dft", "known_error": "On magnetic metals in our tests, it missed measured formation enthalpies by 0.08 eV per atom and volumes by 2% on average. Its competing phases and elements may have used any of our builds. Put on one zero, their energies agreed within 0.13 meV per atom in nine of ten, but about one magnetic run in fifty ended in another state."}, "notes": ["A learned potential took the relaxation's first steps, and DFT finished it. No distortion of lower symmetry was looked for, except any that an order of spins or orbitals brings, so the crystal may be unstable against one.", "The values with spin–orbit coupling rest on a further run, with no atom moved and the spins started along c. All the others leave it out.", "The hull is built from a list of measured and predicted phases of these elements, in the same method. Most of those were relaxed by a learned potential and then loosely by DFT, which in a few left the potential's cell as it was.", "In our tests the cohesive energies of 22 transition metals missed by 0.4 eV per atom on average, and a compound carries its elements' errors in proportion.", "A label such as Se1 counts that element's sites, in the structure's order.", "The formation energy is relative to bcc Na, bcc Ta, bcc V and trigonal Se.", "Our list of phases has no other structure of this formula, so none was compared.", "r²SCAN can give a metal moments that are too large, or that the real one lacks, and can choose the wrong order."], "caution": "Some of these results are doubtful; see the notes after them.", "structure": {"cell": {"a": 3.563, "c": 14.701}, "sites": [["Na", "2g", 0, 0, 0.2537], ["Ta", "1a", 0, 0, 0], ["V", "1b", 0, 0, 0.5], ["Se", "2h", "1/3", "2/3", 0.111], ["Se", "2i", "2/3", "1/3", 0.3945]], "relaxed_in": "r²SCAN", "before_relaxation": {"source": "a calculated one from the Open Quantum Materials Database", "space_group": "P-6m2", "cell": {"a": 3.503, "c": 14.864}, "sites": [["Na", "2g", 0, 0, 0.2542], ["Ta", "1a", 0, 0, 0], ["V", "1b", 0, 0, 0.5], ["Se", "2h", "1/3", "2/3", 0.112], ["Se", "2i", "2/3", "1/3", 0.3972]]}}, "values": {"formation_energy_eV_per_atom": -1.088, "energy_above_hull_meV_per_atom": 49, "cohesive_energy_eV_per_atom": 4.2, "band_gap_eV": 0.0, "states_at_fermi_level_per_eV_per_atom": 0.17, "unenhanced_sommerfeld_coefficient_mJ_per_K2_per_mol_of_atoms": 0.41, "density_g_per_cm3": 6.1, "volume_Å3_per_atom": 20.2, "magnetic_order": "antiferromagnetic", "kind_of_order_is_decided_in_this_method": true, "net_moment_μB_per_formula_unit": 0.0, "formation_energy_with_spin_orbit_eV_per_atom": -1.085, "band_gap_with_spin_orbit_eV": 0.0, "states_at_fermi_level_with_spin_orbit_per_eV_per_atom": 0.12, "dimensions_of_bonding": 3, "is_polar": false, "nearest_neighbours_Å": {"V–Se": 2.58, "Ta–Se": 2.63, "Na–Se": 2.92}, "neighbours": {"Na": "6 Se (3 at 2.92 and 3 at 2.94 Å)", "Ta": "6 Se at 2.63 Å and 6 Ta at 3.56 Å [TaSe₆ trigonal prism]", "V": "6 Se at 2.58 Å [VSe₆ trigonal prism]", "Se1": "3 Ta at 2.63 Å and 3 Na at 2.94 Å", "Se2": "3 V at 2.58 Å and 3 Na at 2.92 Å"}, "shortest_distances_of_other_pairs_Å": {"Na–Na": 3.56, "V–V": 3.56, "Na–V": 3.62, "Na–Ta": 3.73}, "lowest_mixture_of_other_formulas": [{"formula": "Na3TaSe4", "space_group": "Fdd2", "share_of_atoms": 0.4, "formation_energy_eV_per_atom": -1.192, "structure_is_by_analogy": true}, {"formula": "Na2Ta3Se6", "space_group": "R32", "share_of_atoms": 0.275, "formation_energy_eV_per_atom": -1.094, "structure_is_by_analogy": true}, {"formula": "VSe", "space_group": "P6_3/mmc", "share_of_atoms": 0.25, "formation_energy_eV_per_atom": -1.059, "structure_is_from": "the Materials Project"}, {"formula": "Na2Se", "space_group": "Fm-3m", "share_of_atoms": 0.075, "formation_energy_eV_per_atom": -1.266, "structure_is_from": "the Materials Project"}], "energy_above_that_mixture_meV_per_atom": 49}, "notes_on_the_results": {"notes": ["The states at the Fermi level are averaged over about 0.1 eV. Its bands overlap so little that this average may be what gives it most of them, so they and the Sommerfeld coefficient are only rough.", "Through its 6 Se, Na shares faces with 1 Ta and 1 V, edges with 6 Na, and corners with 6 Ta and 6 V. Through its 6 Se, Ta shares faces with 2 Na, edges with 6 Ta, and corners with 12 Na. Through its 6 Se, V shares faces with 2 Na, edges with 6 V, and corners with 12 Na.", "In its magnetic order, a distortion shifts atoms by up to 0.02 Å, which is averaged out in the structure that is given.", "It has no gap, as the valence and conduction bands overlap, by at least 0.12 eV.", "With spin–orbit coupling it has no gap, as the valence and conduction bands overlap by at least 0.07 eV. Without it there is none, as they overlap by at least 0.12 eV. The two overlaps come from different k-points, so a change in them needn't all be the coupling's.", "Its bands, in r²SCAN, touch or overlap only slightly, and that functional can close a real gap."]}, "run_times": {"relaxation_and_ground_state": ["The learned potential PET-OMat, first guess at the structure, which DFT may not use (8 atoms): 10 s on 4 vCPUs (AMD EPYC).", "r²SCAN single point, 9 runs: from 11 s (8 atoms, 363 k-points, light settings) to 50 s (8 atoms, 784 k-points, spin-polarised) on 4 vCPUs (Intel Xeon), summing to 4.4 min.", "r²SCAN single point, 8 runs (spin-polarised): from 17 s (16 atoms, 242 k-points, light settings) to 2.2 min (32 atoms, 108 k-points, light settings) on 16 vCPUs, summing to 9.2 min.", "r²SCAN relaxation, 8 runs (spin-polarised): from 19 s (8 atoms, 363 k-points, 5 steps) to 3.6 min (32 atoms, 60 k-points, 7 steps) on 16 vCPUs (Intel Xeon), summing to 11 min.", "r²SCAN single point, 3 runs (8 atoms, spin-polarised, light settings): from 34 s (128 k-points) to 90 s (484 k-points) on 4 vCPUs (Intel Xeon), summing to 2.9 min.", "r²SCAN single point with band energies, 3 runs (32 atoms, 144 k-points, spin-polarised): from 2.4 min (bands at 39 k-points) to 3.2 min (bands at 102 k-points) on 16 vCPUs (Intel Xeon), summing to 8.3 min.", "r²SCAN single point with density of states (32 atoms, 32 k-points, 256-point k-mesh for the density of states, spin-polarised): 2.1 min on 16 vCPUs (Intel Xeon).", "r²SCAN+SOC single point with density of states (32 atoms, 32 k-points, 256-point k-mesh for the density of states): 3.8 min on 16 vCPUs (Intel Xeon).", "r²SCAN+SOC single point with band energies (32 atoms, 32 k-points, bands at 13 k-points): 3.0 min on 16 vCPUs (Intel Xeon).", "Together these used 11 vCPU-hours."]}}